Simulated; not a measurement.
{"material": "amorphous SiO₂/largely crystalline HfO₂ with an oxide layer of 50% Al and 50% Dy, at 3.6×10¹⁴ cations/cm²", "family": "thinner and thicker dipole layers between amorphous silica and largely crystalline hafnia", "design": {"dopant": "Al", "codopant": "Dy", "share": 50, "cations": 4}, "added_cations_1e14_per_cm2": {"Al": 1.81, "Dy": 1.81}, "method": "Learned potentials made this structure. NEP89 quenched the two films, and PET-MAD relaxed them, and then, with every mass set to 25 u, melted the middle of the stack at 5000 K, held it at 3200 K for 4.5 ps, cooled it to 1400 K in 9 ps and then to 100 K, and relaxed it. r²SCAN in our DFT code at 500 eV (PAW, Γ point, dipole correction) then relaxed it for up to 12 steps, towards 0.12 eV/Å. Atoms tagged 0 stayed where the potentials put them, and those tagged 2 moved as one body. The undoped stacks' and crystalline oxides' values were calculated beforehand in our DFT code, with the same PAW files. A threshold shift is the vacuum step of a blank, which is the same stack with a layer of HfO₂, less this stack's. The learned potential is poor for open 4f shells, so it melted Y in place of Dy, and only the DFT relaxation tells the two apart. There Dy is trivalent, with its 4f electrons held in the core, so their levels are left out of the gap. The blank's layer has as many cations as this one. What HSE06 adds to the blank is taken from a blank with eight. No cell was tested for whether bonds still join the silica to the hafnia.", "check_against_measurements": "At this dose the method failed its check. With La, Al and Y, mean shifts from the blank were 0.165 V off, where predicting no shift gives 0.166, though the three came out in the measured order. From the stack with no layer, which wasn't the check's zero, they were 0.05 V off. The measured values were interpolated or scaled from other doses, and the other elements and quantities are unchecked at this one. Measured with Al alone, in other stacks: +40 mV for each 10¹⁴/cm² (Suarez-Segovia et al., IEEE Electron Device Letters), and +0.12 V for 0.56 nm of its oxide (Zheng et al., IEEE Transactions on Electron Devices, 2022). Measured with Dy alone, in other stacks: about −0.25 V from a 1 nm cap, of which an unknown share reached the interface (Van Elshocht et al., Journal of Vacuum Science and Technology B 27, 209, 2009).", "limits": "There is no silicon channel, gate metal or fixed charge, and the layer was put at the interface by hand. The potentials have no explicit long-range electrostatics. PET-MAD's energies favour large dipoles more than r²SCAN's do, so it probably exaggerates differences between layers. The slab's free faces can set its gap. The melt's height is fixed by an assumed volume for each oxide, which the added thickness mostly repeats.", "note": "This is one small glass. Its step scatters from glass to glass by 0.6 to 1.2 V, depending on the layer, so only the mean of many is a prediction. A state's shares are as our DFT code divides it among the atoms, and another division would give other shares.", "caution": "Some of these results are doubtful; see the notes after them.", "zero_of_the_shifts": "The blank only adds HfO₂ to HfO₂, which should shift nothing, yet its vacuum step lies 0.21 ± 0.05 V from that of the stack with no layer, for an unknown cause. So the zero of these shifts is unsure by about that much, and those from the blank were mostly more negative than the measured ones. This layer's mean shift is negative from the blank and positive from the stack with no layer, so the calculation doesn't show which way it moves a threshold.", "threshold_shift_of_all_cells_V": {"mean": -0.112, "standard_error": 0.088, "cells": 124, "mean_from_the_stack_with_no_layer": 0.103}, "r2SCAN": {"vacuum_step_hafnia_less_silica_eV": -0.44, "slab_gap_eV": 3.924, "highest_filled_state_shares": {"O": 0.96, "Si": 0.0, "Hf": 0.04, "Dy": 0.0, "Al": 0.0}, "lowest_empty_state_shares": {"O": 0.43, "Si": 0.02, "Hf": 0.54, "Dy": 0.01, "Al": 0.0}, "threshold_shift_V": -0.936, "largest_force_left_eV_per_angstrom": 0.08, "dopants": {"Al": {"effective_coordination_number": 3.89, "oxygen_bond_angstrom": 1.776, "share_of_its_oxygens_on_Si": 0.14, "share_of_its_oxygens_on_Hf": 0.86}, "Dy": {"effective_coordination_number": 5.62, "oxygen_bond_angstrom": 2.319, "share_of_its_oxygens_on_Si": 0.31, "share_of_its_oxygens_on_Hf": 0.77}}, "Si_O_Si_bridges": 44, "oxygens_on_one_Si": 8, "O_O_bonds": 0}, "structure_from_the_learned_potentials": {"cell_angstrom": [10.5, 10.5, 27.0], "elements": "O O O O Si O O Si O O O Si O O Si O O Si O O O O O O O O O O Si O Si O Si O O Si O Si O O O O Si O Si O O Si O O Si Si Si O O Si O O O O O Si Si O Si Si O Si Si Si O O O O O O O O O O Hf Hf Hf Hf Hf O Hf O O Hf Hf O O O O O O O O Hf O O O Hf Hf O Hf O O Hf Hf O Hf O O Hf O O O O O O Hf O O Hf Hf Hf O O Hf Hf Hf O Hf O O O O O O O O O Dy O O O Dy O Al Al O O", "tags": "0100001010110000100011001011011001110111011010101010100011111110001101102121212122212111221212222211221212211112222121111221121121112222111112211111111111", "positions_angstrom": [[1.927, 1.31, 7.526], [8.618, 7.646, 13.516], [3.949, 4.829, 5.755], [0.362, 1.265, 5.406], [1.901, 1.433, 5.894], [4.692, 8.739, 5.271], [6.656, 3.472, 12.866], [2.369, 4.428, 5.885], [1.577, 0.923, 12.317], [0.579, 6.617, 7.329], [2.491, 5.429, 13.516], [6.076, 4.702, 11.924], [9.398, 4.539, 7.106], [5.057, 4.369, 7.956], [8.849, 8.543, 5.951], [2.846, 0.21, 5.379], [3.357, 10.234, 13.836], [0.757, 1.27, 8.643], [10.086, 7.746, 5.23], [2.122, 8.178, 5.75], [8.95, 10.306, 12.278], [9.9, 2.534, 12.094], [7.41, 8.107, 5.318], [7.438, 3.297, 8.332], [5.411, 2.522, 9.856], [5.612, 6.641, 6.565], [4.68, 8.128, 9.666], [2.953, 9.529, 11.201], [5.364, 5.053, 6.525], [9.622, 1.11, 14.435], [3.191, 4.105, 12.789], [6.166, 9.104, 7.389], [8.04, 3.655, 6.854], [2.004, 3.452, 11.895], [10.496, 5.154, 9.437], [9.74, 8.975, 8.852], [9.86, 1.13, 7.838], [3.08, 0.212, 12.315], [4.299, 1.127, 11.704], [0.927, 2.096, 9.975], [2.357, 2.89, 5.332], [8.526, 9.805, 9.6], [7.815, 7.089, 12.211], [6.804, 4.389, 6.044], [0.914, 2.285, 11.619], [1.598, 4.3, 7.341], [4.859, 8.344, 12.459], [5.981, 8.136, 6.082], [6.891, 0.676, 11.255], [1.528, 5.65, 5.13], [5.429, 1.086, 10.546], [9.491, 1.085, 6.251], [6.085, 3.769, 9.099], [8.904, 10.156, 5.799], [3.611, 9.394, 7.577], [0.962, 7.053, 5.812], [4.454, 4.646, 11.924], [0.596, 6.149, 11.804], [10.208, 7.765, 9.835], [0.552, 9.997, 8.918], [6.484, 4.736, 10.343], [7.926, 9.864, 11.082], [3.933, 8.218, 11.132], [8.875, 8.168, 7.525], [4.966, 9.235, 8.468], [0.256, 5.11, 7.844], [2.958, 6.948, 11.371], [10.141, 6.312, 10.527], [3.306, 9.262, 5.978], [1.9, 6.675, 12.582], [5.248, 0.064, 9.335], [8.444, 2.309, 6.031], [2.579, 6.554, 21.807], [2.735, 2.246, 17.849], [2.575, 1.305, 21.81], [3.8, 3.116, 13.874], [6.077, 8.994, 21.866], [9.672, 2.355, 17.868], [4.324, 1.344, 19.856], [4.224, 9.578, 16.24], [9.577, 5.183, 20.336], [4.327, 2.597, 21.44], [0.828, 7.846, 21.438], [8.358, 1.621, 13.1], [7.826, 7.847, 21.438], [1.587, 7.867, 13.603], [0.94, 8.703, 17.778], [8.093, 6.503, 16.022], [7.826, 1.347, 19.855], [0.827, 2.596, 21.439], [0.917, 3.333, 17.707], [2.578, 8.994, 21.87], [0.564, 4.669, 16.227], [0.828, 4.068, 20.05], [0.823, 1.345, 19.854], [2.577, 3.746, 21.868], [9.576, 6.551, 21.808], [7.824, 6.596, 19.853], [6.124, 4.745, 18.241], [4.667, 8.612, 14.428], [6.075, 6.553, 21.808], [9.577, 3.742, 21.861], [1.169, 9.827, 16.03], [2.579, 10.433, 20.341], [9.807, 0.69, 16.513], [6.077, 1.304, 21.81], [6.077, 5.183, 20.337], [9.195, 9.324, 15.543], [7.1, 3.876, 15.969], [6.131, 0.366, 16.466], [2.717, 0.688, 16.488], [7.826, 9.32, 20.05], [6.077, 10.433, 20.34], [9.578, 8.991, 21.861], [6.078, 3.745, 21.865], [7.763, 3.1, 17.861], [4.325, 6.594, 19.851], [4.578, 6.812, 15.251], [5.879, 10.026, 18.217], [2.584, 4.764, 18.152], [9.914, 10.015, 18.16], [4.327, 4.067, 20.05], [4.326, 7.845, 21.438], [4.565, 1.631, 15.974], [5.977, 2.185, 17.953], [7.827, 2.597, 21.439], [5.613, 2.977, 14.732], [6.114, 5.793, 16.477], [4.327, 9.318, 20.051], [2.716, 7.572, 17.535], [4.379, 3.356, 17.968], [4.406, 8.52, 18.061], [9.578, 10.432, 20.338], [0.831, 9.319, 20.051], [2.577, 5.182, 20.338], [7.826, 4.069, 20.049], [7.884, 1.222, 16.736], [1.028, 1.843, 16.233], [8.677, 6.181, 11.188], [9.306, 4.844, 18.154], [2.602, 10.092, 18.22], [9.577, 1.3, 21.811], [0.826, 6.594, 19.853], [4.503, 4.387, 16.2], [0.052, 9.465, 13.881], [6.514, 9.02, 15.137], [6.705, 1.344, 14.378], [0.23, 7.182, 16.78], [2.488, 5.899, 16.174], [7.308, 8.42, 11.413], [9.683, 5.806, 16.742], [8.062, 8.093, 15.167], [5.83, 7.322, 17.618], [6.591, 6.097, 12.621]]}, "structure_after_r2SCAN": {"cell_angstrom": [10.5, 10.5, 27.0], "elements": "O O O O Si O O Si O O O Si O O Si O O Si O O O O O O O O O O Si O Si O Si O O Si O Si O O O O Si O Si O O Si O O Si Si Si O O Si O O O O O Si Si O Si Si O Si Si Si O O O O O O O O O O Hf Hf Hf Hf Hf O Hf O O Hf Hf O O O O O O O O Hf O O O Hf Hf O Hf O O Hf Hf O Hf O O Hf O O O O O O Hf O O Hf Hf Hf O O Hf Hf Hf O Hf O O O O O O O O O Dy O O O Dy O Al Al O O", "tags": "0100001010110000100011001011011001110111011010101010100011111110001101102121212122212111221212222211221212211112222121111221121121112222111112211111111111", "positions_angstrom": [[1.927, 1.31, 7.526], [8.716, 7.71, 13.295], [3.949, 4.829, 5.755], [0.362, 1.265, 5.406], [1.901, 1.433, 5.894], [4.692, 8.739, 5.271], [6.644, 3.564, 12.681], [2.369, 4.428, 5.885], [1.574, 1.017, 12.217], [0.579, 6.617, 7.329], [2.507, 5.459, 13.395], [6.069, 4.82, 11.804], [9.398, 4.539, 7.106], [5.057, 4.369, 7.956], [8.849, 8.543, 5.951], [2.846, 0.21, 5.379], [3.31, 10.273, 13.726], [0.757, 1.27, 8.643], [10.086, 7.746, 5.23], [2.122, 8.178, 5.75], [9.015, 10.358, 12.111], [9.912, 2.669, 11.967], [7.41, 8.107, 5.318], [7.438, 3.297, 8.332], [5.42, 2.566, 9.852], [5.612, 6.641, 6.565], [4.639, 8.104, 9.594], [2.881, 9.582, 11.086], [5.364, 5.053, 6.525], [9.713, 1.137, 14.225], [3.213, 4.166, 12.637], [6.166, 9.104, 7.389], [8.04, 3.655, 6.854], [2.02, 3.552, 11.736], [10.519, 5.156, 9.431], [9.757, 8.99, 8.827], [9.86, 1.13, 7.838], [3.049, 0.255, 12.21], [4.302, 1.135, 11.639], [0.936, 2.165, 9.906], [2.357, 2.89, 5.332], [8.524, 9.839, 9.498], [7.819, 7.157, 12.064], [6.804, 4.389, 6.044], [0.925, 2.386, 11.534], [1.598, 4.3, 7.341], [4.807, 8.385, 12.278], [5.981, 8.136, 6.082], [6.91, 0.72, 11.163], [1.528, 5.65, 5.13], [5.435, 1.114, 10.498], [9.491, 1.085, 6.251], [6.092, 3.795, 9.079], [8.904, 10.156, 5.799], [3.611, 9.394, 7.577], [0.962, 7.053, 5.812], [4.45, 4.78, 11.788], [0.509, 6.178, 11.811], [10.251, 7.789, 9.8], [0.567, 10.018, 8.924], [6.481, 4.851, 10.233], [7.935, 9.915, 10.979], [3.833, 8.247, 11.013], [8.875, 8.168, 7.525], [4.966, 9.235, 8.468], [0.256, 5.11, 7.844], [2.841, 6.989, 11.222], [10.129, 6.332, 10.481], [3.306, 9.262, 5.978], [1.869, 6.695, 12.494], [5.244, 0.077, 9.305], [8.444, 2.309, 6.031], [2.686, 6.585, 21.477], [2.825, 2.266, 17.538], [2.682, 1.336, 21.48], [3.822, 3.127, 13.66], [6.184, 9.025, 21.536], [9.786, 2.388, 17.617], [4.431, 1.375, 19.526], [4.328, 9.622, 15.995], [9.685, 5.214, 20.006], [4.434, 2.629, 21.11], [0.935, 7.877, 21.108], [8.426, 1.662, 12.948], [7.933, 7.878, 21.107], [1.653, 7.883, 13.532], [1.041, 8.713, 17.493], [8.193, 6.53, 15.732], [7.933, 1.378, 19.525], [0.934, 2.627, 21.108], [1.02, 3.365, 17.388], [2.685, 9.026, 21.539], [0.647, 4.686, 15.902], [0.936, 4.099, 19.72], [0.93, 1.377, 19.524], [2.684, 3.777, 21.537], [9.683, 6.582, 21.478], [7.931, 6.628, 19.523], [6.22, 4.772, 17.928], [4.718, 8.63, 14.244], [6.182, 6.584, 21.478], [9.684, 3.773, 21.531], [1.22, 9.854, 15.754], [2.686, 10.464, 20.011], [9.903, 0.732, 16.286], [6.184, 1.336, 21.48], [6.184, 5.214, 20.007], [9.244, 9.366, 15.329], [7.208, 3.91, 15.668], [6.228, 0.432, 16.204], [2.794, 0.705, 16.168], [7.934, 9.351, 19.72], [6.184, 10.464, 20.01], [9.685, 9.022, 21.531], [6.185, 3.776, 21.534], [7.873, 3.13, 17.573], [4.432, 6.626, 19.521], [4.641, 6.829, 14.999], [6.001, 10.032, 17.919], [2.683, 4.789, 17.826], [9.996, 10.009, 17.877], [4.434, 4.099, 19.72], [4.434, 7.876, 21.108], [4.635, 1.659, 15.707], [6.076, 2.211, 17.635], [7.934, 2.629, 21.108], [5.66, 3.022, 14.5], [6.216, 5.814, 16.184], [4.434, 9.349, 19.721], [2.821, 7.62, 17.234], [4.463, 3.365, 17.665], [4.526, 8.526, 17.777], [9.686, 10.464, 20.008], [0.938, 9.35, 19.721], [2.684, 5.214, 20.008], [7.934, 4.1, 19.719], [7.989, 1.272, 16.468], [1.116, 1.882, 15.934], [8.621, 6.225, 11.018], [9.404, 4.879, 17.822], [2.68, 10.118, 17.906], [9.684, 1.332, 21.48], [0.933, 6.625, 19.523], [4.615, 4.408, 15.898], [0.124, 9.501, 13.702], [6.588, 9.038, 14.842], [6.769, 1.38, 14.158], [0.362, 7.188, 16.457], [2.538, 5.953, 15.888], [7.274, 8.49, 11.299], [9.784, 5.831, 16.409], [8.132, 8.136, 14.936], [5.963, 7.359, 17.306], [6.597, 6.192, 12.536]]}, "notes_on_the_results": {"known_limit": "Where our DFT code holds a lanthanide's 4f shell in the core, it uses pslibrary's PAW files with an added f projector. That projector was set by agreement with VASP, so a repeat in VASP isn't wholly independent. "}, "run_times": ["melt and quench of 2 cells with the learned potential PET-MAD, 64 runs (154 atoms): 1,965 to 4,939 s each on 4 vCPUs (AMD EPYC, Intel Xeon).", "r²SCAN relaxation in our DFT code, 126 runs (154 atoms): 100 to 594 s each on 16 vCPUs (AMD EPYC, Intel Xeon).", "HSE06 single point in our DFT code, 4 runs (154 atoms): 413 to 609 s each on 16 vCPUs (AMD EPYC)."]}